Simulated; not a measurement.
{"formula": "La2Pd3CuSb4", "space_group": "P-4m2", "property": "Mössbauer parameters", "of": {"nucleus": "121Sb"}, "method": {"name": "r²SCAN", "program": "dft", "known_error": "In our tests its isomer shifts missed 16 measured ones by 0.5 mm/s on average, and its quadrupole couplings missed 83 measured ones of various elements, three of them Sb's, by 10% in the median."}, "notes": ["The parameters are for atoms at rest. Velocities are for the γ ray of 37.13 keV. The coupling is eQVzz, for the ground level's tabulated quadrupole moment Q of −543 mb (Stone, IAEA, INDC(NDS)-0833, 2021). A site's number counts its element's sites in the structure's order.", "The isomer shift is against InSb, from the density at the nucleus by a straight line that is fitted to the measured shifts of 16 sites. In our tests that line put InSb itself at +0.47 mm/s, and not at zero. How well it ranks similar crystals hasn't been tested.", "Spin–orbit coupling is left out, which can move the gradients at and beside Sb. In our tests it moved some heavy elements' by next to nothing, and Bi's in Bi₂Se₃ by over half."], "caution": "Some of these results are doubtful; see the notes after them.", "values": {"sites": {"Sb1": {"isomer_shift_mm_per_s": -0.46, "quadrupole_coupling_mm_per_s": 9.24, "Vzz_1e21_V_per_m2": -21.1, "asymmetry": 0, "Vzz_axis": "along c"}, "Sb2": {"isomer_shift_mm_per_s": -0.46, "quadrupole_coupling_mm_per_s": 9.17, "Vzz_1e21_V_per_m2": -20.9, "asymmetry": 0, "Vzz_axis": "along c"}, "Sb3": {"isomer_shift_mm_per_s": 1.85, "quadrupole_coupling_mm_per_s": 1.36, "Vzz_1e21_V_per_m2": -3.11, "asymmetry": 0.27, "Vzz_axis": "at right angles to c"}}, "mean_isomer_shift_mm_per_s": 0.7}, "structure": {"cell": {"a": 4.623, "c": 10.642}, "sites": [["La", "2g", 0, 0.5, 0.2386], ["Pd", "1a", 0, 0, 0], ["Pd", "2g", 0, 0.5, 0.628], ["Cu", "1b", 0.5, 0.5, 0], ["Sb", "1c", 0.5, 0.5, 0.5], ["Sb", "1d", 0, 0, 0.5], ["Sb", "2g", 0, 0.5, 0.8738]], "relaxed_in": "r²SCAN", "starting_structure": "a calculated one from the Alexandria database"}, "ground_state": {"method": "r²SCAN", "program": "dft", "energy_above_hull_meV_per_atom": 20, "magnetic_order": "none"}, "notes_on_the_results": {"notes": ["At Sb3, a coarser mesh of k-points changes the quadrupole coupling by 0.09 mm/s.", "By Löwdin's projections, Sb1's valence shell holds 1.64 s and 3.42 p electrons, of which the p orbital along the axis of Vzz holds 1.30 electrons, and the two across it 1.06 each on average; Sb2's valence shell holds 1.64 s and 3.42 p electrons, of which the p orbital along the axis of Vzz holds 1.31 electrons, and the two across it 1.06 each on average; Sb3's valence shell holds 1.55 s and 3.79 p electrons, of which the p orbital along the axis of Vzz holds 1.26 electrons, and the two across it 1.26 each on average. These counts move charge from anions to cations, so they compare only between sites with like neighbours, and to about 0.03 electron. In our tests such counts followed large changes of a gradient, but not always those of about 10%. In a few test crystals an s electron was worth about −19 mm/s of shift, and a p electron +1."]}, "run_times": {"this_property": ["r²SCAN single point with electric field gradients (10 atoms, 1,690 k-points): 30 s on 16 vCPUs (AMD EPYC).", "r²SCAN single point with electric field gradients (10 atoms, 784 k-points): 76 s on 4 vCPUs (AMD EPYC).", "r²SCAN single point (10 atoms, 384 k-points): 67 s on 4 vCPUs (AMD EPYC).", "Together these used 18 vCPU-minutes."]}}